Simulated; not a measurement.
{"property": "XPS core-level shifts at a defect", "host": "wurtzite GaN", "formula": "GaN", "space_group": "P6_3mc", "defect": "Ge on a site of Ga next to In on a site of Ga", "symbol": "Ge_Ga–In_Ga(+1)", "charge": 1, "series": ["Core-level shifts of Ge in wurtzite GaN", "Core-level shifts of In in wurtzite GaN", "Core-level shifts of the host's atoms around a guest on a site of Ga next to In on a site of Ga in wurtzite GaN"], "method": "Every value is calculated by DFT, and not measured, in the plane-wave PAW program VASP 6.6.1. The cell has 156 sites, on a lattice from r²SCAN in our DFT code, with one mean-value k-point, a cutoff of 410 eV, a finer grid for the density than usual and the PAW files Ga_d_GW, Ge_d_GW, In_d and N. The start is the lowest state of this charge in an earlier search of many sites, shapes and spins, in r²SCAN and HSE06. Its relaxation is in the meta-GGA r²SCAN, as a closed shell. That state's bonds, charges and core levels are used to choose at most three atoms, within 5.5 Å of the defect. On that structure, r²SCAN, the screened hybrid HSE06 and the GGA PBEsol give each one's binding energy as the difference of two total energies (ΔSCF), without and with a whole core hole. Its electron leaves the cell, the valence electrons relax, and the atoms and the other core electrons are held. The hole has no spin, and there is no spin–orbit coupling. Such an energy holds a constant of the PAW file, so only its shift is given, from a reference in the same supercell. Our own code aligns each cell with the perfect one by its far atoms' core levels, and takes out the potential of a charged defect's images, as Kumagai and Oba's point charges (Phys. Rev. B 89, 195205) in the crystal's calculated static permittivity. Bader charges are from critic2, with the smooth valence density summed in the whole density's basins, so they can differ from all-electron ones. The warm-ups start from neutral atoms' density, which in a charged cell draws a harmless warning from VASP's mixer (BRMIX).", "definitions": "A positive shift is to a higher binding energy. It's that between two peaks of one sample, with one Fermi level, in the limit of few defects. A defect that moves the Fermi level also moves all the peaks together, which isn't counted. A charged defect's own potential is counted, with no screening by free carriers or by a nearby defect of the other sign. The initial-state part is from the Kohn–Sham core level in the ground state, and the screening part is the rest, which is negative where the electrons screen the hole better than at the reference. The final state is the one that an SCF with a closed shell reached, and there are no satellites, widths or intensities. Few atoms lie beside a dilute defect, so a shift doesn't show that its peak could be seen. A small v is a vacancy.", "lab_check": "This method missed its lab check, whose mark was a mean miss of 25%. On 36 shifts of a host's atom with one or two known bonds changed, r²SCAN's mean miss was 0.63 eV, or 56% of the measured shifts' mean size (59% in HSE06 and 52% in PBEsol). Of the 34 that were measured at 0.3 eV or more, it gave 33 the right sign and 1 almost no shift, but it gave the smaller shift of Si–H in silicon the wrong sign. All are lines of O, C, Si, Ge or As, so no metal's line was checked, and none was measured at a lone defect in a bulk crystal. They are of the same bond at a surface, at an interface or in a film, where its strain, screening and charge differ. Our shift was too large in 13 of the 14 where our defect was charged (mostly O–H), and too small in 15 of the 22 where it was neutral. On 6 shifts between two forms of a guest, mostly in heavily doped or implanted samples, r²SCAN's mean miss was 2.55 eV (89%), with every sign right. Most of that miss is from two shifts in SiO₂ between forms of opposite charge, which it made about 2.5 times too large.", "known_error": "In our tests in r²SCAN, a cell about twice as large moved 35 shifts at 16 charged defects by a mean 0.02 eV (1.5% of their mean size) and at most 0.08, and 12 shifts at 6 neutral ones by a mean 0.04 eV (6%) and at most 0.15, at a deep defect in silicon. A cutoff of 600 eV with harder PAW files for the light elements moved 20 shifts by a mean 0.01 eV (0.7%). Like atoms' core levels in the perfect cells differ by up to 0.04 eV, and mostly by under 0.01, so a shift of under 0.1 eV means little. Searching 61 defects again, with three times the random moves, found a lower state at 7 of their 183 stable charges (4%).", "lines": [{"line": "Ge 2p", "atom": "Ge1", "which": "the defect's own Ge", "neighbours_in_r²SCAN": "4 N at 1.86 to 1.89 Å", "Bader_charge_in_r²SCAN_e": 2.03, "against": "the line of Ge_Ga(+1) in the same crystal", "shift_eV": {"r²SCAN": -0.05, "HSE06": -0.05, "PBEsol": -0.05}, "agreement_between_methods": "The three methods agree that it's within 0.1 eV of zero. They span 0.00 eV.", "parts_in_r²SCAN_eV": {"initial_state": -0.05, "screening": 0.0}, "alignment_and_images_included_in_r²SCAN_eV": 0.06, "reference_sites_in_r²SCAN": [{"neighbours": "4 N at 1.88 to 1.89 Å", "Bader_charge_e": 2.03}]}, {"line": "In 3d", "atom": "In2", "which": "the defect's own In", "neighbours_in_r²SCAN": "4 N at 2.09 to 2.14 Å", "Bader_charge_in_r²SCAN_e": 1.55, "against": "the line of In_Ga(0) in the same crystal", "shift_eV": {"r²SCAN": 0.48, "HSE06": 0.48, "PBEsol": 0.47}, "agreement_between_methods": "The three methods agree on the sign. They span 0.01 eV, or 2% of their mean size.", "parts_in_r²SCAN_eV": {"initial_state": 0.47, "screening": 0.01}, "alignment_and_images_included_in_r²SCAN_eV": 0.31, "reference_sites_in_r²SCAN": [{"neighbours": "4 N at 2.10 to 2.11 Å", "Bader_charge_e": 1.55}]}, {"line": "N 1s", "atom": "N3", "which": "the N whose bonds the defect changes most, or one of several such, which is on or near a site of its own, 1.9 Å from the nearest part of the defect", "neighbours_in_r²SCAN": "1 Ge at 1.86 Å, 2 Ga at 1.97 to 1.98 Å and 1 In at 2.14 Å", "Bader_charge_in_r²SCAN_e": -1.6, "against": "the line of N in the perfect crystal", "shift_eV": {"r²SCAN": 0.77, "HSE06": 0.81, "PBEsol": 0.74}, "agreement_between_methods": "The three methods agree on the sign. They span 0.07 eV, or 9% of their mean size.", "parts_in_r²SCAN_eV": {"initial_state": 0.82, "screening": -0.05}, "alignment_and_images_included_in_r²SCAN_eV": 0.39, "reference_sites_in_r²SCAN": [{"neighbours": "4 Ga at 1.95 Å", "Bader_charge_e": -1.61}]}], "structure_in_r²SCAN": {"shape": "One Ge lies on a 4-fold site of Ga, with 4 N at 1.86 to 1.89 Å. One In lies on a 4-fold site of Ga, with 4 N at 2.09 to 2.14 Å. Those two atoms are 3.25 Å apart.", "largest_force_eV_per_Å": 0.02, "triplet_above_the_closed_shell_at_this_structure_and_k_point_eV": 3.1, "nearest_and_most_shifted_atoms": {"columns": "atom, x, y and z (Å from the defect's middle), Bader charge (e), and initial-state shift (eV; Ga 2p, Ge 2p, In 3d and N 1s) from its own site in the perfect crystal, or for one of the defect's own atoms from its reference", "rows": ["Ge1 -0.818 -1.401 -0.001 +2.03 -0.05", "In2 0.819 1.401 0.001 +1.55 +0.47", "N3 -0.913 0.336 -0.663 -1.60 +0.82", "N4 -2.347 -2.290 -0.616 -1.61 +0.91", "N5 0.744 -2.256 -0.615 -1.61 +0.99", "N6 -0.794 -1.372 1.890 -1.61 +0.96", "N7 0.799 3.377 -0.688 -1.59 +0.21", "N8 2.525 0.395 -0.686 -1.60 +0.22", "N9 0.802 1.385 2.107 -1.60 +0.26", "Ga10 -2.382 -2.295 -2.612 +1.62 +0.47", "Ga11 -2.402 -2.303 2.598 +1.62 +0.48", "Ga12 -2.381 -4.164 0.016 +1.62 +0.44", "Ga13 -3.993 -1.363 0.012 +1.62 +0.48", "Ga14 0.792 -4.145 0.016 +1.62 +0.48", "N15 0.801 1.386 -3.192 -1.61 +0.45", "Ga16 0.817 -2.297 2.597 +1.62 +0.49", "Ga17 0.798 -2.290 -2.613 +1.62 +0.48"]}, "references": {"Ge_Ga(+1)": "One Ge lies on a 4-fold site of Ga, with 4 N at 1.88 to 1.89 Å.", "In_Ga(0)": "One In lies on a 4-fold site of Ga, with 4 N at 2.10 to 2.11 Å."}, "primitive_cell_Å": ["3.1839 0.0000 0.0000", "-1.5920 2.7574 0.0000", "0.0000 0.0000 5.1846"], "supercell_matrix": [[3, -1, 1], [-2, -3, 2], [1, -2, -2]], "nearest_image_Å": 12.6}, "run_times": ["r²SCAN relaxation in VASP, with core levels and a triplet's single point, 3 runs (156 atoms): 978 to 1,156 s each on 16 vCPUs (AMD EPYC).", "r²SCAN relaxation of the perfect cell in VASP, with core levels (156 atoms): 701 s on 16 vCPUs (AMD EPYC).", "r²SCAN single point in VASP, and its Bader charges in critic2, 4 runs (156 atoms): 422 to 809 s each on 16 vCPUs (AMD EPYC, Intel Xeon).", "r²SCAN single points without a core hole and with each, in VASP, from a semilocal warm-up, 4 runs (156 atoms): 970 to 3,824 s each on 16 vCPUs (AMD EPYC, Intel Xeon).", "HSE06 single point without a core hole, in VASP, from a semilocal warm-up, 4 runs (156 atoms): 2,591 to 3,034 s each on 16 vCPUs (AMD EPYC, Intel Xeon).", "HSE06 single point with a core hole, in VASP, from a semilocal warm-up, 6 runs (156 atoms): 1,786 to 3,708 s each on 16 vCPUs (AMD EPYC, Intel Xeon).", "PBEsol single points without a core hole and with each, in VASP, from a semilocal warm-up, 4 runs (156 atoms): 486 to 1,927 s each on 16 vCPUs (AMD EPYC, Intel Xeon).", "PBEsol single point without a core hole, in VASP, from a semilocal warm-up (156 atoms): 181 s on 16 vCPUs (Intel Xeon)."]}